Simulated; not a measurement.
{"formula": "Mg3HgTe4", "space_group": "P-43m", "property": "point defect", "of": {"defect": "Li on Mg's site"}, "method": {"name": "r²SCAN+rVV10 supercell at one k-point, searched from several starting structures in PBEsol, corrected for its size, and set against HSE06's band edges", "program": "VASP 6.6.1, with our DFT code for the band edges and the permittivity, and pydefect 0.10.1 for the correction", "known_error": "Twenty-four acceptors' levels were 0.26 eV from measured ones on average, and mostly too deep, and localised holes were up to 0.8 eV too deep; formation energies were 0.5 eV off for Schottky and Frenkel pairs, nearly all in halides, and a like calculation of neutral oxygen vacancies was 0.8 eV off."}, "notes": ["Charges from +3 to −1 were calculated, in a supercell of 48 atoms whose images lie 11.2 Å apart. There, at one mean-value k-point, away from Γ, VASP relaxed 14 defect structures with PBEsol, and then, with r²SCAN+rVV10, the best at each charge that the defect held. A relaxation stops, often at its first step in the second functional, once it is predicted to gain under 4 meV more in the first or 8 meV in the second, and that gain is counted. One that runs out of steps may have up to 50 meV left. The size correction (after Kumagai and Oba) uses a static permittivity of 10.0.", "The remaining notes are on the crystal's structure and ground state.", "The gap in r²SCAN+rVV10 is typically 20 to 30% too narrow, by our tests.", "With spin–orbit coupling a gap in r²SCAN+rVV10 is usually too narrow, so it needn't be nearer the real one than the gap without."], "caution": "Some of these results are doubtful; see the notes after them.", "values": {"host_band_gap_eV": 1.99, "stable_charges": [1, 0, -1], "transition_levels": [{"charges": "+1/0", "above_valence_band_eV": 0.3, "below_conduction_band_eV": 1.68}, {"charges": "0/-1", "above_valence_band_eV": 0.37, "below_conduction_band_eV": 1.61, "kind": "hole localised at the defect"}], "formation_energy_with_fermi_level_at_valence_band_top_eV": {"+1": 0.75, "0": 1.06, "-1": 1.43}, "formation_energy_with_fermi_level_in_mid_gap_eV": 0.43, "growth_for_these_energies": {"favours_the_defect": "most", "chemical_potentials_from_elements_at_0_K_eV": {"Li": -1.72, "Mg": -1.97}, "in_equilibrium_with": ["the phases into which the crystal would decompose, in its place", "solid MgTe from the Materials Project", "solid Li₂Te from the Materials Project", "solid MgTe₂ from the Materials Project"]}, "unpaired_electrons": {"+1": 0, "0": 1, "-1": 0}, "capture_of_a_carrier": {"charge_before": 0, "captures": "electron", "zero_phonon_line_eV": 1.61, "relaxation_energy_eV": 0.46, "mean_phonon_energy_meV": 22, "huang_rhys_factor": 20.9, "classical_barrier_to_nonradiative_capture_eV": 0.71, "emission_peak_if_radiative_eV": 1.15, "emission_width_at_300_K_eV": 0.38}}, "structure": {"cell": {"a": 6.459}, "sites": [["Mg", "3c", 0, 0.5, 0.5], ["Hg", "1a", 0, 0, 0], ["Te", "4e", 0.2538, 0.2538, 0.2538]], "relaxed_in": "r²SCAN+rVV10", "starting_structure": "a calculated one, made by putting other elements into a structure from the Materials Project or the Crystallography Open Database and relaxing it with the learned potential PET-OMat"}, "ground_state": {"method": "r²SCAN+rVV10", "program": "our DFT code", "energy_above_hull_meV_per_atom": 10, "magnetic_order": "none"}, "notes_on_the_results": {"notes": ["Aligned by the mean electrostatic potential, HSE06's valence-band top lies 0.25 eV below r²SCAN+rVV10's, and its conduction-band bottom 0.18 eV above r²SCAN+rVV10's, whose gap is 1.55 eV with the supercell's settings. These values leave out spin–orbit coupling, which narrows the ground state's gap by 0.24 eV. Unless it is said below, a deep level stays put while those edges move, so its depth changes by that edge's shift.", "At the level (0/−1) the hole is localised on a single Te (one with 1 Hg, 1 Li and 2 Mg neighbours). Its energy is taken from the orbital that it empties, in the distorted cell with that orbital filled, since r²SCAN would spread it out, and moves with the valence-band top from r²SCAN to HSE06.", "At a charge of −1, it has 4 Te at 2.71 Å, where Mg had 4 Te at 2.78 Å. At a charge of +1, it has 4 Te at 2.60 to 2.78 Å, where Mg had 4 Te at 2.78 Å, and lies 0.5 Å off the site, and 2 Te atoms have moved 0.8 Å off their sites, and two Te have formed a bond of 2.86 Å. At a charge of 0 the defect has the localised hole. 59% of its orbital is on one Te, with 10% on another Te, 4.3 Å away. The first Te's bond to Li, of 2.71 Å, lengthens by 0.46 Å, its 2 bonds to Mg, of 2.75 Å, lengthen by 0.06 Å, and its bond to Hg, of 2.80 Å, lengthens by 0.13 Å. The Te moves 0.38 Å relative to those neighbours.", "These energies put the crystal 10 meV per atom above its competing phases of other formulas, which is within the functional's error, so it is taken as level with them, which narrows the chemical potentials' range or fixes them.", "At a charge of 0 the defect can capture an electron from the conduction-band bottom, which frees 1.61 eV. The atoms then move, by 7.1 amu^½ Å in mass-weighted distance, and give 0.46 eV to phonons, so the emission peaks at 1.15 eV. Of that relaxation, 0.10 eV is the correction for the cell's size, mostly for the ions' polarisation beyond it. The motion and its forces are only those within the cell. By the forces that set off that motion, the phonons' mean energy is 22 meV, and so the Huang–Rhys factor is 21. That makes the band 0.24 eV wide at half its height in the cold, and 0.38 eV at 300 K. The two states' parabolas cross 0.71 eV up, which is the classical barrier to capture without light. Any error in HSE06's gap passes into these energies. Stiff modes rule the phonons' mean energy, so the Huang–Rhys factor is a lower bound. In our tests in GaN, this method's emission peaks were 0.15 to 0.9 eV too low.", "With the Fermi level less than 0.56 eV below the conduction-band bottom its energy is below zero, so it would form until it had pushed the Fermi level back.", "The charge 0 is stable by only 0.03 eV, which is within this method's error, so it may not be stable at all. This Li has no valence electron left to give once the defect's charge is −1, so at +1 the further holes are on the host's atoms. Only the nearest neighbours are listed, so longer bonds may be left out."]}, "run_times": {"this_property": ["Our DFT code, r²SCAN single point, 2 runs (8 atoms): 6 s (128 k-points) and 9 s (32 k-points) on 4 vCPUs (AMD EPYC).", "Our DFT code, r²SCAN single point with band energies, 3 runs (8 atoms): from 5 s (32 k-points, bands at 4 k-points) to 6 s (5×5×5 k-mesh, bands at 4 k-points) on 4 vCPUs, summing to 17 s.", "Our DFT code, HSE06 single point (8 atoms, 32 k-points): 12 s on 16 vCPUs (AMD EPYC).", "Our DFT code, r²SCAN DFPT Γ-point phonons, permittivity and Born charges with their ground state (8 atoms, 54 k-points, further k-points of its own for the field's response): 3.1 min on 4 vCPUs (Intel Xeon Platinum 8488C).", "pydefect, finite-size charge corrections, 16 runs: 2 to 3 s each on 4 vCPUs (AMD EPYC), summing to 39 s.", "Its runs, timed or not, include those on the perfect crystal, and any on an element, but not those behind its hull of competing phases."]}}